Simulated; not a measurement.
{"formula": "NdGdS3", "space_group": "Cmcm", "property": "band gap", "method": {"name": "HSE06, without phonons or spin–orbit coupling", "program": "our DFT code", "known_error": "In our tests on six semiconductors with 4f electrons in the core, HSE06's gap was narrower than the measured one, mostly an edge of absorption, by 0.35 eV on average and by up to 0.6."}, "notes": ["The least direct gap is taken within one spin.", "HSE06's band edges were sought on its k-mesh, at points where the ground state's bands lie at or near their edges, and where its own levels pointed to a narrower gap. So a place that symmetry doesn't fix is usually taken from those bands, and is only rough.", "Real 4f levels can lie within the gap, and absorb light below it.", "HSE06 with spin–orbit coupling isn't set up here for magnets.", "Coordinates of k are in the reciprocal axes of the conventional cell.", "The remaining notes are on the crystal's structure and ground state.", "Nd is calculated as trivalent, with its 4f electrons held in the core, so their moment and levels are left out. Its PAW file is pslibrary's, regenerated with an added f projector that was set by agreement with VASP.", "r²SCAN can choose the wrong magnetic order, or give one to a crystal that really has none."], "caution": "The crystal's structure or ground state is in some doubt; see the notes after the results.", "structure": {"cell": {"a": 3.925, "b": 12.874, "c": 9.636}, "sites": [["Nd", "4c", 0, 0.2521, 0.25], ["Gd", "4a", 0, 0, 0], ["S", "4c", 0, 0.9064, 0.25], ["S", "8f", 0, 0.3563, 0.5675]], "relaxed_in": "r²SCAN", "starting_structure": "a guess, made by putting other elements into another crystal's structure, and relaxing or resizing it with learned potentials"}, "values": {"band_gap_eV": 1.35, "gap_type": "indirect", "valence_top_at": "Γ", "conduction_bottom_at": "zone-boundary point k = (0, 1, 0)", "least_direct_gap_eV": 1.76, "least_direct_gap_at": "near k = (0, 0.77, 0)", "band_gap_with_spin_orbit_eV": null}, "ground_state": {"method": "r²SCAN", "program": "our DFT code", "energy_above_hull_meV_per_atom": 13, "band_gap_eV": 0.88, "magnetic_order_without_the_4f_moments_of_Nd": "ferromagnetic", "kind_of_order_is_decided_in_this_method": false}, "notes_on_the_results": {"notes": ["Both edges belong to the majority spin.", "The remaining notes are on the crystal's structure and ground state.", "Another structure of this formula, one built by analogy with a form of NdTmS₃, in space group P2_1/m, lies 9 meV per atom below the crystal.", "The magnetic order is undecided, since the lowest states are too close to rank with confidence.", "The gap depends on the order: in r²SCAN and on the same k-points, another state, with opposed spins and no net moment, has a gap that is 0.20 eV wider."]}, "run_times": {"this_property": ["Our DFT code, HSE06 single point with band energies, 2 runs (10 atoms, 48 k-points, bands at 1 k-point, spin-polarised): 2.5 to 2.7 min each on 16 vCPUs (Intel Xeon).", "Our DFT code, PBEsol+U single point, 2 runs (10 atoms, 12 k-points, spin-polarised): 13 to 16 s each on 4 vCPUs (Intel Xeon).", "Our DFT code, PBEsol+U search for the lowest filling of the orbitals (10 atoms, 12 k-points, spin-polarised, light settings): 9 s on 4 vCPUs (Intel Xeon).", "Together these used 84 vCPU-minutes."]}}